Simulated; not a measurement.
{"formula": "SrCuSn2Se4", "space_group": "Cmcm", "property": "Mössbauer parameters", "of": {"nucleus": "119Sn"}, "method": {"name": "r²SCAN+rVV10", "program": "dft", "known_error": "In our tests its isomer shifts missed 27 measured ones by 0.12 mm/s on average, and its splittings were typically a quarter off, and too large for tin(II)."}, "notes": ["The parameters are for atoms at rest. Velocities are for the γ ray of 23.87 keV. The splitting has the sign of eQVzz, for the excited level's tabulated quadrupole moment Q of −132 mb (Stone, IAEA, INDC(NDS)-0833, 2021).", "The isomer shift is against CaSnO₃ or SnO₂, from the density at the nucleus by a straight line that is fitted to the measured shifts of 27 sites. How well it ranks similar crystals hasn't been tested.", "Spin–orbit coupling is left out, which can move the gradients at and beside Sn. In our tests it moved some heavy elements' by next to nothing, and Bi's in Bi₂Se₃ by over half."], "values": {"sites": {"Sn": {"isomer_shift_mm_per_s": 3.33, "quadrupole_splitting_mm_per_s": 0.2, "Vzz_1e21_V_per_m2": -2.16, "asymmetry": 0.76, "Vzz_axis": "at 23° to its shortest bond (to Se)"}}}, "structure": {"cell": {"a": 4.157, "b": 13.465, "c": 14.368}, "sites": [["Sr", "4c", 0, 0.1081, 0.25], ["Cu", "4c", 0, 0.8433, 0.25], ["Sn", "8f", 0, 0.3663, 0.0573], ["Se", "4a", 0, 0, 0], ["Se", "4c", 0, 0.4349, 0.25], ["Se", "8f", 0, 0.2759, 0.6218]], "relaxed_in": "r²SCAN+rVV10", "starting_structure": "a calculated one from the Alexandria database"}, "ground_state": {"method": "r²SCAN+rVV10", "program": "dft", "energy_above_hull_meV_per_atom": 70, "magnetic_order": "none"}, "notes_on_the_results": {"notes": ["By Löwdin's projections, Sn's valence shell holds 1.76 s and 1.78 p electrons, of which the p orbital along the axis of Vzz holds 0.60 electrons, and the two across it 0.59 each on average. These counts move charge from anions to cations, so they compare only between sites with like neighbours, and to about 0.03 electron. In our tests an imbalance of under 0.2 electron followed the gradient poorly. In a few test crystals an s electron was worth about +3.6 mm/s of shift, and a p electron −0.4."]}, "run_times": {"this_property": ["r²SCAN+rVV10 single point with electric field gradients, 2 runs (16 atoms): 29 s (240 k-points) and 39 s (450 k-points) on 16 vCPUs (Intel Xeon).", "r²SCAN+rVV10 single point (16 atoms, 240 k-points): 25 s on 16 vCPUs (Intel Xeon).", "Together these used 25 vCPU-minutes."]}}